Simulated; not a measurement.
{"formula": "AgScS2", "space_group": "R-3m", "property": "band gap", "method": {"name": "HSE06, without phonons or spin–orbit coupling, but for the values that name the coupling", "program": "dft", "known_error": "In our tests on 80 compounds of Cu or Ag, HSE06 missed the measured gap by 0.35 eV on average, and was usually too narrow."}, "notes": ["HSE06's band edges were sought on its k-mesh, at points where the ground state's bands lie at or near their edges, and where its own levels pointed to a narrower gap. So a place that symmetry doesn't fix is usually taken from those bands, and is only rough.", "Coordinates of k are in the reciprocal axes of the conventional cell."], "caution": "The crystal's structure or ground state is in some doubt; see the notes after the results.", "structure": {"cell": {"a": 3.769, "c": 18.953}, "sites": [["Ag", "3a", 0, 0, 0], ["Sc", "3b", 0, 0, 0.5], ["S", "6c", 0, 0, 0.2416]], "relaxed_in": "r²SCAN", "starting_structure": "a calculated one from the Alexandria database"}, "values": {"band_gap_eV": 2.46, "gap_type": "indirect", "valence_top_at": "zone-boundary point k = (0, 0, 1.5)", "conduction_bottom_at": "zone-boundary point k = (0, 0.5, 1)", "least_direct_gap_eV": 2.93, "least_direct_gap_at": "near k = (0, 0.3, 0.53)", "band_gap_with_spin_orbit_eV": 2.45}, "ground_state": {"method": "r²SCAN", "program": "dft", "energy_above_hull_meV_per_atom": 29, "band_gap_eV": 1.71, "magnetic_order": "none"}, "notes_on_the_results": {"notes": ["The gap with spin–orbit coupling is HSE06's, less the 0.01 eV that the coupling takes from the gap in r²SCAN on this structure.", "The remaining notes are on the crystal's structure and ground state.", "The crystal's relaxation began in space group C2/m with 4 atoms in the primitive cell, and ended within 0.03 Å of the higher symmetry of space group R-3m.", "The crystal lies 29 meV per atom above another structure of this formula, one from Alexandria in space group C2."]}, "run_times": {"this_property": ["HSE06 single point with band energies (4 atoms, 108 k-points, bands at 8 k-points): 6 s on 16 vCPUs (AMD EPYC).", "r²SCAN+SOC single point with band energies (4 atoms, 108 k-points, with a search for the band edges over many further k-points): 3 s on 16 vCPUs (AMD EPYC).", "Together these used 2.4 vCPU-minutes.", "Of these, the runs added for a study of the band edges with spin–orbit coupling (methods run: r²SCAN+SOC) used 48 vCPU-seconds.", "A calculation may also rest on runs that weren't added for it."]}}